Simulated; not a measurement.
{"formula": "Ta6MoPd", "space_group": "I4/mmm", "property": "optical response and colour of a metal", "method": {"name": "r²SCAN", "program": "dft", "known_error": "In our tests on 21 metals, its reflectance near 633 nm missed the measured one by 4 percentage points in the median, but by 19 to 28 in copper, TiN and AuAl₂, and in an earlier test by 38 in VN."}, "notes": ["The spectrum is that of independent particles, without local fields or spin–orbit coupling. The free electrons' damping isn't calculated, but taken as 0.1 eV. The transitions between bands are smeared by 0.1 eV, and their lifetimes, which would smooth peaks and dips, are left out.", "A reflectance is a flat surface's at normal incidence, and the colour is that of its mirror reflection in daylight. They and ε are means over polarisations. The film is free-standing and has that mean ε, and the sunlight is AM1.5G. The sphere is far smaller than the wavelength, and a value for a range is a mean over photon energy.", "The lowest plasmon is taken as the first energy at which ε₁ rises through zero with an ε₂ under 2, or under 5 if that zero is sharp. The strongest peak of energy loss can lie far higher. Over 8 eV ε₁ often grazes zero, so the plasmon can be many eV wide, and another zero could have counted. Its energy hasn't been tested against measurement."], "values": {"unscreened_plasma_energy_of_free_electrons_eV": 4.65, "least_unscreened_plasma_energy_over_polarisations_eV": 3.98, "polarisation_of_plasmon_and_onset": "across c", "lowest_plasmon_eV": 21.68, "interband_onset_eV": null, "reflectance_percent": {"450 nm": 57, "550 nm": 60, "633 nm": 62, "650 nm": 62}, "permittivity_at_633_nm": {"ε1": -5.8, "ε2": 27}, "interband_ε2": {"0.5 eV": 99, "0.75 eV": 67, "1 eV": 56, "1.25 eV": 46, "1.5 eV": 36, "2 eV": 26, "3 eV": 16, "5 eV": 12}, "plasmonic_quality_−ε1/ε2_at_633_nm": 0.21, "colour_CIELAB": {"L*": 82, "a*": 1, "b*": 3, "C*": 3}, "sunlight_absorbed_by_an_opaque_piece_percent": 35, "daylight_through_a_10_nm_film_percent": 18, "width_of_hyperbolic_range_eV": 0.0, "absorption_of_a_small_sphere_in_water_um2_per_um3": {"400 to 700 nm": 13, "700 to 1350 nm": 3.5}, "mean_interband_ε2_from_800_to_2500_nm": 58}, "structure": {"cell": {"a": 4.555, "c": 13.317}, "sites": [["Ta", "4e", 0, 0, 0.248], ["Ta", "8g", 0, 0.5, 0.1221], ["Mo", "2a", 0, 0, 0], ["Pd", "2b", 0, 0, 0.5]], "relaxed_in": "r²SCAN", "starting_structure": "a calculated one from the Alexandria database"}, "ground_state": {"method": "r²SCAN", "program": "dft", "energy_above_hull_meV_per_atom": 26, "magnetic_order": "none"}, "notes_on_the_results": {"notes": ["The free electrons' plasma energy is 4.65 eV (5.0 across c and 4.0 along c). The plasmon is given for light polarised across c, where the crystal conducts best. With the transitions between bands, the lowest plasmon lies at 21.68 eV, where that polarisation's ε₁ rises through zero and ε₂, with the free electrons' part, is 0.58.", "For light polarised across c, the ε₂ of the transitions between bands is already over 1 at 0.3 eV, the lowest energy that is looked at, so no onset is given. A clear window, in which it stays under 1 just above the plasmon, is looked for only where the plasmon lies under 5 eV.", "At 633 nm, depending on the polarisation, it reflects 61% across c and 66% along c, a contrast of 5 points.", "The absorption of a small sphere of it in water has no strong, clear peak between 0.5 and 5 eV, but rises to 42 μm² per μm³ by 5 eV. The sphere's plasmon needs ε₁ near −3.5 and a small ε₂.", "From 4.48 eV to 4.80 eV, ε₁ is negative for one polarisation and positive for another, and that is the widest of several such stretches. But to count as hyperbolic it has to be larger in size than ε₂ in both, and no such range is 0.05 eV wide. Within that stretch it comes nearest at 4.68 eV, where ε is −1.1 + 12i across c and 1.2 + 13i along c."]}, "run_times": {"this_property": ["r²SCAN single point with independent-particle optics (8 atoms, 512 k-points, 138 bands, k·p interpolation between the k-points): 2.0 min on 4 vCPUs (AMD EPYC)."]}}